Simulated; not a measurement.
{"formula": "LaY2Rh2", "space_group": "Cmcm", "property": "optical response and colour of a metal", "method": {"name": "r²SCAN", "program": "dft", "known_error": "In our tests on 21 metals, its reflectance near 633 nm missed the measured one by 4 percentage points in the median, but by 19 to 28 in copper, TiN and AuAl₂, and in an earlier test by 38 in VN."}, "notes": ["The spectrum is that of independent particles, without local fields or spin–orbit coupling. The free electrons' damping isn't calculated, but taken as 0.1 eV. The transitions between bands are smeared by 0.1 eV, and their lifetimes, which would smooth peaks and dips, are left out.", "A reflectance is a flat surface's at normal incidence, and the colour is that of its mirror reflection in daylight. They and ε are means over polarisations. The film is free-standing and has that mean ε, and the sunlight is AM1.5G. The sphere is far smaller than the wavelength, and a value for a range is a mean over photon energy. The dip is the lowest clear local minimum from 390 to 750 nm, and its place is only rough.", "r²SCAN misplaces the f levels of La, so the transitions from or to them are unreliable.", "The lowest plasmon is taken as the first energy at which ε₁ rises through zero with an ε₂ under 2, or under 5 if that zero is sharp. The strongest peak of energy loss can lie far higher. Over 8 eV ε₁ often grazes zero, so the plasmon can be many eV wide, and another zero could have counted. Its energy hasn't been tested against measurement."], "structure": {"cell": {"a": 3.864, "b": 13.215, "c": 9.978}, "sites": [["La", "4c", 0, 0.0961, 0.25], ["Y", "8f", 0, 0.355, 0.0699], ["Rh", "4a", 0, 0, 0], ["Rh", "4c", 0, 0.7555, 0.25]], "relaxed_in": "r²SCAN", "starting_structure": "a calculated one from the Alexandria database"}, "values": {"unscreened_plasma_energy_of_free_electrons_eV": 3.13, "least_unscreened_plasma_energy_over_polarisations_eV": 2.61, "polarisation_of_plasmon_and_onset": "along c", "lowest_plasmon_eV": 11.14, "interband_onset_eV": null, "reflectance_percent": {"450 nm": 50, "550 nm": 49, "633 nm": 51, "650 nm": 52}, "permittivity_at_633_nm": {"ε1": 1.0, "ε2": 20}, "dip_in_reflectance": {"wavelength_nm": 420, "reflectance_percent": 48}, "interband_ε2": {"0.5 eV": 46, "0.75 eV": 35, "1 eV": 26, "1.25 eV": 22, "1.5 eV": 22, "2 eV": 19, "3 eV": 15, "5 eV": 7.0}, "colour_CIELAB": {"L*": 76, "a*": 1, "b*": 0, "C*": 1}, "sunlight_absorbed_by_an_opaque_piece_percent": 46, "daylight_through_a_10_nm_film_percent": 25, "width_of_hyperbolic_range_eV": 0.0, "absorption_of_a_small_sphere_in_water_um2_per_um3": {"400 to 700 nm": 14, "700 to 1350 nm": 5.9}, "mean_interband_ε2_from_800_to_2500_nm": 29}, "ground_state": {"method": "r²SCAN", "program": "dft", "energy_above_hull_meV_per_atom": 64, "magnetic_order": "none"}, "notes_on_the_results": {"notes": ["The free electrons' plasma energy is 3.13 eV (2.6 along a, 3.2 along b and 3.5 along c). The plasmon is given for light polarised along c, where the crystal conducts best. That polarisation's ε₁ first rises through zero at 1.16 eV, but with an ε₂ of 17 that is too damped to count as a plasmon. The lowest zero that is sharp, or has little loss, is the plasmon at 11.14 eV.", "For light polarised along c, the ε₂ of the transitions between bands is already over 1 at 0.3 eV, the lowest energy that is looked at, so no onset is given. A clear window, in which it stays under 1 just above the plasmon, is looked for only where the plasmon lies under 5 eV.", "At 633 nm, by axis, ε is −0.57 + 28i along a, −0.07 + 14i along b and 3.7 + 16i along c. Depending on the polarisation, it reflects 60% along a, 48% along b and 47% along c, a contrast of 13 points.", "The absorption of a small sphere of it in water has no strong, clear peak between 0.5 and 5 eV, but rises to 77 μm² per μm³ by 5 eV. The sphere's plasmon needs ε₁ near −3.5 and a small ε₂.", "From 1.80 eV to 3.53 eV, ε₁ is negative for one polarisation and positive for another, and that is the widest of several such stretches. But to count as hyperbolic it has to be larger in size than ε₂ in both, and no such range is 0.05 eV wide. Within that stretch it comes nearest at 3.11 eV, where ε is −3.3 + 17i along a, 2.4 + 13i along b and −0.82 + 14i along c."]}, "run_times": {"this_property": ["r²SCAN single point with independent-particle optics (10 atoms, 288 k-points, 144-point k-mesh for the optics, 203 bands, k·p interpolation between the k-points): 4.8 min on 4 vCPUs (Intel Xeon)."]}}